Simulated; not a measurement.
{"formula": "CaAl2Si2O7(OH)2·H2O", "space_group": "Cmcm", "property": "relaxed structure and ground state", "method": {"name": "vdW-DF3-opt2", "program": "VASP 6.6.1", "in_general": "The crystal is relaxed with density functional theory in VASP, a plane-wave PAW code, using vdW-DF3-opt2, a nonlocal van der Waals functional, with spin. DFT starts from a learned potential's guess (PET-MAD or PET-OMat) where that lies near the starting structure, and from the starting structure too where the guess goes far. A few collinear magnetic orders are tried wherever a moment survives, and the relaxation keeps the starting symmetry unless such an order lowers it. All this is at 0 K, for perfectly ordered crystals, without zero-point energy, spin–orbit coupling or a Hubbard U. VASP gives the energies, forces and stresses, and our own optimiser moves the atoms and the cell, with the stress corrected for the finite cutoff."}, "values": {"volume_Å3_per_atom": 8.94, "density_g_per_cm3": 3.07, "formation_energy_eV_per_atom": -2.522, "band_gap_eV": 5.23, "least_direct_gap_eV": 5.23, "magnetic_order": "none"}, "structure": {"cell": {"a": 5.837, "b": 8.838, "c": 13.171}, "sites": [["Ca", "4c", 0, 0.1645, 0.25], ["Al", "8d", 0.25, 0.25, 0], ["H", "8f", 0, 0.0327, 0.5652], ["H", "8f", 0, 0.1643, 0.6873], ["Si", "8f", 0, 0.4827, 0.6329], ["O", "4c", 0, 0.4467, 0.25], ["O", "4c", 0, 0.8966, 0.25], ["O", "8f", 0, 0.1419, 0.5528], ["O", "8f", 0, 0.3603, 0.064], ["O", "16h", 0.2311, 0.3817, 0.6162]], "relaxed_in": "vdW-DF3-opt2", "starting_structure": "a measured one from the Crystallography Open Database", "before_relaxation": {"space_group": "Cmcm", "cell": {"a": 5.85, "b": 8.79, "c": 13.122}, "sites": [["Ca", "4c", 0, 0.1667, 0.25], ["Al", "8d", 0.25, 0.25, 0], ["H", "8f", 0, 0.0383, 0.561], ["H", "8f", 0, 0.1623, 0.6886], ["Si", "8f", 0, 0.4807, 0.6328], ["O", "4c", 0, 0.4504, 0.25], ["O", "4c", 0, 0.8899, 0.25], ["O", "8f", 0, 0.1382, 0.5477], ["O", "8f", 0, 0.3629, 0.0648], ["O", "16h", 0.2273, 0.3785, 0.617]]}}, "measured": ["Measured at 295 K: a = 5.850 Å, b = 8.790 Å and c = 13.122 Å (Kolesov et al., European Journal of Mineralogy, 2007; COD 9010839). The relaxed volume is 0.7% larger. In the measured cell, the relaxed fractional coordinates put every atom within 0.08 Å of its measured place."], "notes_on_the_results": {"notes": ["Relaxed CaAl₂Si₂O₇(OH)₂·H₂O: space group Cmcm, 38 atoms in the primitive cell, 8.94 Å³ per atom, 3.07 g/cm³", "Neighbours: Ca has 6 O (1 at 2.37, 4 at 2.40 and 1 at 2.49 Å) [CaO₆ octahedron, angles 80 to 100°; 2 more O at 3.00 Å]. Al has 6 O (2 at 1.88, 2 at 1.93 and 2 at 1.95 Å) [AlO₆ octahedron, angles 80 to 100°]. H1 has 1 O at 0.98 Å, and faces 2 O at 2.17 Å (O–H···O 131°). H2 has 1 O at 0.99 Å, and faces 1 O at 1.78 Å (O–H···O 141°). Si has 4 O (2 at 1.63 and 2 at 1.66 Å) [SiO₄ tetrahedron, angles 101 to 113°]. O1 has 2 Si at 1.66 Å (136° apart) and 1 Ca at 2.49 Å. O2 has 2 H at 0.99 Å (114° apart) and 1 Ca at 2.37 Å. O3 has 1 H at 0.98 Å and 2 Al at 1.88 Å (Al–O–Al 102°). O4 has 1 Si at 1.66 Å and 2 Al at 1.95 Å. O5 has 1 Si at 1.63 Å, 1 Al at 1.93 Å (Si–O–Al 119°) and 1 Ca at 2.40 Å. The shortest Al–Al distance is 2.92 Å, Al–Si 3.07 Å, Si–Si 3.09 Å, Ca–Si 3.48 Å and Ca–Al 3.68 Å.", "Formation energy: −2.522 eV per atom, from fcc Ca (space group Fm-3m), fcc Al (space group Fm-3m), H₂ molecules, Si (space group Fd-3m) and O₂ molecules.", "Magnetism: no moments survive from a start with parallel spins.", "Band gap (vdW-DF3-opt2): 5.23 eV, direct, at Γ."]}, "run_times": {"this_calculation": ["The learned potential PET-MAD, first guess at the structure, which DFT may not use (38 atoms): 12 s on 4 vCPUs (Intel Xeon).", "VASP, vdW-DF3-opt2 single point, 2 runs (38 atoms): 96 s (16 k-points, spin-polarised, light settings) and 2.0 min (64 k-points) on 32 vCPUs (AMD EPYC).", "The learned potential PET-OMat, finite-difference Hessian to precondition DFT's relaxation (38 atoms): 12 s on 4 vCPUs (Intel Xeon).", "VASP, vdW-DF3-opt2 relaxation (38 atoms, 16 k-points, 4 steps): 2.7 min on 32 vCPUs (AMD EPYC).", "VASP, vdW-DF3-opt2 single point with band energies (38 atoms, 32 k-points, bands at 62 k-points): 5.5 min on 32 vCPUs (AMD EPYC).", "Together these used 6.3 vCPU-hours."]}}